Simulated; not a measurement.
{"film": "amorphous Ga₂O₃", "defect": "an oxygen vacancy", "series": "Oxygen vacancies in amorphous Ga₂O₃, from site to site", "method": "Plane-wave PAW DFT in our DFT code, at the one k-point (¼, ¼, ¼) and at the film's own fixed lattice. r²SCAN found the structures, with the middle of a smooth cutoff at 330 eV in the searches and then at 540 eV. HSE06, DD-PBE0 and HISS are single points at those structures, at 510 eV. DD-PBE0 has 1/ε∞ = 0.307 of exact exchange, by the film's calculated ε∞, and HISS is a double range-separated hybrid. An even number of electrons was relaxed without spin, and then tested for a lower magnetic state in r²SCAN, but in the hybrids only at saddles with a narrow gap. \"HSE06, relaxed\" is no single point, but has each structure converged again in HSE06. At each charge DFT relaxed starting structures about the site, and for a full shell that stayed there a learned potential proposed more. The lowest form at the site was taken, which needn't be the lowest in the cell. Where hops were searched, it then settled, step by step, into any lower minimum that it reaches with its electrons kept, either over less than 0.2 eV or, if that minimum is no hop away, by a way no higher than its lowest hop. Values are for the settled form unless they say otherwise. A vacancy lies at that O site of the perfect film which is left over when all O are matched to those by the least movement, so it can move while trapped electrons stay on some of the same metals. An ionised one often settles at another site, and its main level then includes that move. Annealing, which wasn't done, would let an ionised one find lower sites and the glass close up further about it, and so raise its levels. A formation energy has the Fermi level at the conduction edge, counts O from ½O₂ and H from ½H₂ at rest, and has Kumagai and Oba's correction for a charge's images. A level (q/q′) is the Fermi level at which those charges tie. Levels are counted from the same method's conduction edge in the perfect cell, with its atoms at rest, so a negative one is in the gap and a positive one in the band. That edge is at Γ, from a 2×2×2 mesh. Electrons that spread over more than a quarter of the atoms are the band's, and give no value. Atoms' shares and charges, lengths and harmonic wavenumbers are r²SCAN's. A free energy adds the ideal gas and three modes for each atom that comes or goes, and no other change in the film's vibrations or edges. To see whether the glass itself had relaxed, each full shell's form was undone, with any missing O put back in the best of up to 25 holes. A form one hop away wasn't, and may include such a gain. It's the end of one of the lowest few hops, and others may end lower. In, Ga and Zn count as bonded to O within 2.65, 2.35 and 2.5 Å, and to H within 2.45, 2.2 and 2.25. A bond to O is broken or made if it passes that by 0.15 Å on both sides. Coordinates are in Å from the O, the vacant site, the H or the middle of two H.", "film's_making": "The film is modelled by 8 cubic, periodic and stoichiometric cells of 180 atoms, with no surface and no hydrogen of their own. A learned potential cooled each from a melt, at 10 K/ps from 1,900 to 700 K, at no pressure. r²SCAN relaxed the cells to zero pressure, though a cube keeps a shear stress of about 1 GPa, and aged them: it put a vacancy (neutral, and +2) or a proton at each O, or a hydride beside each metal atom, relaxed, undid that and relaxed again, and kept any form that was over 0.04 eV lower with no O–O or metal–metal bond. A wider search can still find lower ones. A sputtered or ALD film isn't made so, and its structure may differ.", "known_errors": "At 34 sites r²SCAN's search was repeated with twice the effort and another seed. Of their 60 forms, 49 kept their energy within 0.05 eV. Seven came out lower, by up to 0.4 eV (about 30% of r²SCAN's gap), and four higher, by up to 0.75. Forms in five compositions were relaxed again in cells eight times as large, in r²SCAN at the lower cutoff and with no new search. Some bare vacancies then gave their electrons to the band, and fell by 0.4 to 1.5 eV (30% of r²SCAN's gap or more), so the small cell can hold forms that a film wouldn't. They were all three neutral ones whose filled level lay within 0.3 eV of the conduction edge, three of 13 from there to 0.7, and seven of nine at +1 within 0.6, but none of 13 deeper forms. With electrons kept at the defect, 39 levels moved by 0.05 eV (root mean square; 4% of that gap), and 81 formation energies by 0.06, but 20 others, in which more than five atoms move over 0.5 Å, by 0.18 (15%). At the same structures, 16 r²SCAN levels differed in VASP by 0.04 eV, and 40 formation energies by 0.07 (root mean squares; 3 and 5% of the gap). From each method's conduction edge, 29 levels lay on average 0.57 eV higher in r²SCAN than in the RPA with G₀W₀'s edge, and 0.40 higher in HSE06 (19 and 14% of G₀W₀'s gap). DD-PBE0's and HISS's differed from the RPA's by 2 and 5% of it (root mean squares), though their gaps are 17% wider. Where the ionised vacancy barely stays at its site, how far it settles depends on the search. ", "lab_check": "We found no measured thermodynamic level or formation energy of this defect in an amorphous film, so those and their trends with composition are unchecked. In crystalline ZnO, each method makes the vacancy deep, with no stable +1 charge, as is observed. Its filled level's depth there was 32% (1.0 eV) less than its absorption peak's energy in HSE06, which misses our bar of 0.8 eV, and 9 to 11% less in DD-PBE0 and HISS. With no bar set, 53 neutral vacancies' filled levels in amorphous InGaZnO₄ were compared with the mean optical depths of states in two sorts of transistor, which were put down to vacancies only by comparison with DFT. On average HSE06's were 17 and 31% too shallow, DD-PBE0's 36 and 13% too deep, and HISS's within 15%. HSE06's gap of amorphous InGaZnO₄ is 21% under measured ones, and DD-PBE0's and HISS's are 8 to 9% over.", "cell": {"atoms": "Ga72 O108", "side_Å": 12.82, "film's_density_g/cm³": 5.26}, "site": "cell 4, site 104 (Ga3), an O that was chosen at random, apart from its cell's others, but its defect then led to a lower form of the cell, in which it needn't be a typical one", "that_O_in_the_perfect_film": {"its_metals_(and_how_many_O_each_has)": "Ga at 1.82 Å (4 O), Ga at 1.84 Å (5 O), Ga at 1.85 Å (4 O)", "Bader_charge_e": -1.31, "electron's_potential_energy_over_the_mean_at_O_eV": -0.99, "atoms_within_3.5_Å_xyz": "O 0.00 0.00 0.00; Ga -0.85 -0.98 1.28; Ga 0.26 1.80 0.26; Ga 1.09 -0.91 -1.19; O -0.44 -2.64 0.50; O -0.15 2.32 -1.55; O 0.54 1.21 2.46; O 0.89 0.04 -2.79; O 2.24 -0.82 1.75; O -1.54 -1.46 -2.13; O 2.09 2.19 0.39; O -2.66 -0.91 1.20; O 2.89 -0.58 -0.98; O 0.85 -2.65 -1.66; O -0.89 2.93 1.12; O -0.28 -1.50 2.97; Ga 2.99 0.81 1.36; Ga -1.09 -3.05 -1.24"}, "cell's_gap_eV": {"r²SCAN": 2.33, "HSE06": 3.47, "DD-PBE0": 4.77, "HISS": 4.52, "HSE06, relaxed": 3.48}, "calculated_static_permittivity_in_the_correction": 11.1, "charges": [{"charge": "+2", "starting_structures": "29, of which 16 went to another place or bonding", "has_settled_at_another_O_site": {"its_metals_(and_how_many_O_each_has)": "Ga at 1.86 Å (5 O), Ga at 1.88 Å (4 O), Ga at 1.94 Å (5 O)", "Bader_charge_e": -1.32, "electron's_potential_energy_over_the_mean_at_O_eV": -0.08}, "from_the_chosen_site_Å": 5.64, "film's_change": {"furthest_move": "O by 1.94 Å", "move_over_0.5_Å": "10 O and 6 Ga", "bonds_broken": "8 Ga–O", "bonds_made": "9 Ga–O"}, "atoms_within_3.5_Å_xyz": "O 0.41 -1.66 -0.35; Ga 0.24 -0.40 -1.69; O -0.47 1.22 -1.43; Ga -0.34 -1.56 1.43; Ga -0.02 2.42 -0.04; O 1.65 1.75 0.49; O 1.14 -0.69 2.29; O -2.01 -1.86 0.31; Ga 2.38 0.30 1.40; O -1.84 2.16 0.65; O 2.83 -0.78 -0.05; O -0.83 -1.60 -2.65; Ga -1.34 -2.73 -1.20; O 1.64 -0.41 -2.87; Ga 2.29 -2.36 -0.89", "formation_energy_eV": {"r²SCAN": 5.03, "HSE06": 5.3, "DD-PBE0": 6.39, "HISS": 6.25}, "of_which_the_images'_correction_in_r²SCAN_eV": 0.44, "formation_energy_at_the_chosen_site,_before_it_settles_eV": {"r²SCAN": 6.84, "HSE06": 7.28, "DD-PBE0": 8.51, "HISS": 8.61, "HSE06, relaxed": 7.31}}, {"charge": "+1", "starting_structures": "5", "trapped_electrons": {"of_the_highest_filled_level": "Ga with 3 O has 34% (and gains 0.58 e), Ga with 4 O has 5% (and gains 0.10 e)", "closest_of_those_metals": "Ga–Ga at 2.92 Å, against 3.16 in the perfect film"}, "film's_change": {"furthest_move": "O by 1.68 Å", "move_over_0.5_Å": "4 O and 4 Ga", "bonds_broken": "3 Ga–O", "bonds_made": "4 Ga–O"}, "trapped_electrons'_Kohn–Sham_level_eV": {"r²SCAN": -1.76, "HSE06": -2.47, "DD-PBE0": -3.63, "HISS": -3.19, "HSE06, relaxed": -2.35}, "formation_energy_eV": {"r²SCAN": 5.88, "HSE06": 6.05, "DD-PBE0": 6.71, "HISS": 6.88, "HSE06, relaxed": 6.06}, "of_which_the_images'_correction_in_r²SCAN_eV": 0.11}, {"charge": "0", "starting_structures": "28", "trapped_electrons": {"in_a_bond_whose_level_is_mixed_with_r²SCAN's_highest_valence_state,_or_lies_under_it": "Ga with 3 O (and gains 0.63 e), Ga with 3 O (and gains 0.61 e)", "closest_of_those_metals": "Ga–Ga at 2.49 Å, against 3.16 in the perfect film"}, "film's_change": {"furthest_move": "Ga by 0.54 Å", "move_over_0.5_Å": "1 Ga and 1 O", "bonds_broken": "1 Ga–O", "bonds_made": "2 Ga–O"}, "atoms_within_3.5_Å_xyz": "Ga 0.11 1.56 0.29; Ga -0.87 -0.53 1.24; Ga 1.08 -1.36 -0.85; O -0.23 -2.17 0.41; O 0.88 -0.31 -2.44; O -0.20 2.19 -1.54; O 1.94 2.11 0.40; O 2.22 -0.81 1.76; O -1.59 -1.56 -2.05; O -2.68 -0.89 1.18; O 2.83 -0.80 -0.85; O 0.73 1.32 2.74; O -0.33 -1.36 2.91; O -0.78 2.92 1.18; Ga 2.93 0.85 1.40", "trapped_electrons'_Kohn–Sham_level_eV": {"HSE06": -3.19, "DD-PBE0": -4.39, "HISS": -4.0, "HSE06, relaxed": -3.17}, "formation_energy_eV": {"r²SCAN": 4.24, "HSE06": 4.17, "DD-PBE0": 4.34, "HISS": 4.73, "HSE06, relaxed": 4.17}}], "level_(+2/0)_from_the_conduction_edge_eV": {"r²SCAN": -0.4, "HSE06": -0.57, "DD-PBE0": -1.02, "HISS": -0.76}, "stable_charge_at_the_conduction_edge,_before_any_hop": {"r²SCAN": "0", "HSE06": "0", "DD-PBE0": "0", "HISS": "0"}, "those_methods_agree_on_it": true, "levels_with_every_charge_at_the_chosen_site_eV": {"(+2/0)": {"r²SCAN": -1.3, "HSE06": -1.56, "DD-PBE0": -2.08, "HISS": -1.94, "HSE06, relaxed": -1.57}, "(+2/+1)": {"r²SCAN": -0.96, "HSE06": -1.23, "DD-PBE0": -1.79, "HISS": -1.73, "HSE06, relaxed": -1.25}, "(+1/0)": {"r²SCAN": -1.64, "HSE06": -1.88, "DD-PBE0": -2.37, "HISS": -2.15, "HSE06, relaxed": -1.89}}, "correlation_energy_U_there,_the_second_electron's_level_less_the_first's_eV": {"r²SCAN": -0.67, "HSE06": -0.66, "DD-PBE0": -0.58, "HISS": -0.42, "HSE06, relaxed": -0.65}, "repeats": [{"method": "Exact exchange with RPA correlation in our DFT code, on r²SCAN's orbitals, with a screening cutoff of 200 eV and at the same k-point and structures. The program warns of so coarse a mesh, but in one InGaZnO₄ cell a 2×2×2 one moved a level and two barriers by under 0.01 eV (about 1% of a barrier). The gap and the edge are G₀W₀'s, on r²SCAN, with a 2×2×2 mesh and a screening cutoff of 100 eV, and the images' correction is r²SCAN's.", "cell's_gap_eV": 4.18, "level_(+2/0)_from_the_conduction_edge_eV": -1.08}], "notes": ["Adding this defect and undoing it lowered the cell by 0.06 eV in r²SCAN, so the search began again from the lower cell, in which the chosen O may have moved, and all values are counted from that.", "At charge +2, relaxing in HSE06 led to another structure, with a move of 0.8 Å, so that has no value.", "At charge +2, the film doesn't go back once the defect is undone, but in r²SCAN stays 0.43 eV over where it began."], "note_on_the_runs": "A run of rough relaxations has up to four, with the time of all and the steps of the longest.", "run_times": ["rough r²SCAN relaxations of a search, in our DFT code, 55 runs (179 to 180 atoms): 52 to 912 s each on 8 vCPUs (AMD EPYC, Intel Xeon).", "relaxations with a learned potential, and not DFT, 4 runs (179 atoms): 4 to 11 s each on one shared H100.", "r²SCAN relaxation and single point, in our DFT code, 7 runs (179 to 180 atoms): 169 to 1,361 s each on 8 vCPUs (AMD EPYC, AMD EPYC 9755, Intel Xeon).", "rough r²SCAN relaxations of a search, in our DFT code, 26 runs (179 to 180 atoms): 151 to 3,546 s each on 4 vCPUs (AMD EPYC, Intel Xeon).", "single points in HSE06, DD-PBE0, HISS, with the search for lower states, in our DFT code, 5 runs (179 to 180 atoms): 37 to 144 s each on one H100.", "HSE06 relaxation and single point, in our DFT code, 5 runs (179 to 180 atoms): 21 to 62 s each on one H100.", "the molecule O₂ in each method, in our DFT code (2 atoms): 46 s on one H200.", "r²SCAN force constants by finite differences, in our DFT code (180 atoms): 617 s on 8 vCPUs (Intel Xeon).", "single point with r²SCAN, then GW, in our DFT code (180 atoms): 38 s on one H100.", "single point with r²SCAN, then the RPA, in our DFT code, 2 runs (179 atoms): 87 to 89 s each on one H100.", "rough r²SCAN relaxations of a search, in our DFT code (180 atoms): 8 s on one H200.", "single points in r²SCAN, HSE06, DD-PBE0, HISS, with the search for lower states, in our DFT code (180 atoms): 137 s on one H100.", "single points in HSE06, with the search for lower states, in our DFT code (180 atoms): 42 s on one H100.", "r²SCAN relaxation and single point, in our DFT code (180 atoms): 11 s on one H200."]}